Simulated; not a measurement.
{"formula": "C9H10AgNO2", "space_group": "P2_1", "property": "surface energy and band edges", "of": {"face": "(0 0 1)", "termination": "H, with H (out of CH) at 0.72 Å, C (out of CH) at 0.85 Å, H at 1.17 Å, C at 1.26 Å, C at 1.50 Å and CH at 2.32 Å beneath it as cut"}, "method": {"name": "r²SCAN+rVV10 on a slab, with HSE06 for the band edges that are marked so", "program": "dft", "known_error": "In our tests on ten faces, ionisation energies were on average 0.4 eV off in HSE06 and 0.8 in r²SCAN, and up to 1.1 and 1.7 too low (MgO), and seven faces' affinities 0.3 and 0.4 eV off on average, and up to 0.9 and 1.2; the surface energy is untested."}, "notes": ["Layers, chains or molecules can stay where the learned potential left them, with forces under the limit, so the outer atoms' moves are unsure.", "The cut isn't flat, but goes round some atoms.", "The cut breaks no bond between nearest neighbours.", "The slab is bare and stoichiometric. A learned potential (PET-OMat) chose its cut and starting positions, from which r²SCAN+rVV10 relaxed it, with its middle held. A reconstruction may have been missed.", "The remaining notes are on the crystal's structure and ground state.", "r²SCAN+rVV10 puts Cu's and Ag's filled d levels too high, so such a compound's gap is typically 0.6 to 1.1 eV too narrow, and can close."], "values": {"surface_energy_J_per_m2": 0.13, "ionisation_energy_eV": 5.27, "electron_affinity_eV": 1.53, "ionisation_energy_hse06_eV": 5.94, "electron_affinity_hse06_eV": 1.14, "gap_at_face_eV": 3.74, "tensile_surface_stress_averaged_over_directions_N_per_m": 0.1, "outer_atoms_move_out_from_slab_middle_A": {"H": -0.35}}, "structure": {"cell": {"a": 7.23, "b": 6.264, "c": 9.706, "beta": 105.96}, "sites": [["Ag", "2a", 0.077, -0.0081, 0.1127], ["C", "2a", 0.0435, 0.4342, 0.2689], ["C", "2a", 0.0524, 0.1348, 0.4257], ["C", "2a", 0.0513, 0.7644, 0.6862], ["C", "2a", 0.2365, 0.4768, 0.3367], ["C", "2a", 0.2433, 0.1797, 0.4954], ["C", "2a", 0.2636, 0.7285, 0.7482], ["C", "2a", 0.3161, 0.5214, 0.8346], ["C", "2a", 0.3358, 0.3512, 0.4516], ["C", "2a", 0.465, 0.0141, 0.112], ["O", "2a", 0.385, 0.1076, -0.0022], ["O", "2a", 0.3766, 0.921, 0.1919], ["N", "2a", 0.2292, 0.516, 0.9552], ["H", "2a", 0.02, 0.5033, 0.5386], ["H", "2a", 0.0374, 0.0371, 0.8171], ["H", "2a", 0.2821, 0.64, 1.0228], ["H", "2a", 0.2771, 0.3786, 1.0104], ["H", "2a", 0.2647, 0.3827, 0.7667], ["H", "2a", 0.3072, 0.6115, 0.3021], ["H", "2a", 0.3191, 0.0842, 0.5866], ["H", "2a", 0.3267, 0.8629, 0.8172], ["H", "2a", 0.3325, 0.7201, 0.661], ["H", "2a", 0.4829, 0.3884, 0.5098]], "relaxed_in": "r²SCAN+rVV10", "starting_structure": "a measured one from the Crystallography Open Database", "slab": {"atoms": 138, "thickness_A": 28.0, "surface_cell": {"a": 6.26, "b": 7.23, "gamma": 90.0}}}, "ground_state": {"method": "r²SCAN+rVV10", "program": "dft", "energy_above_hull_meV_per_atom": 170, "magnetic_order": "none"}, "notes_on_the_results": {"notes": ["The remaining notes are on the crystal's structure and ground state.", "Its volume ends 6% smaller than in the measured structure from which it began. The calculation leaves out thermal and zero-point expansion."]}, "run_times": {"this_property": ["The learned potential PET-OMat, first guess at the structure, which DFT may not use (46 atoms): 20 s on 4 vCPUs (AMD EPYC).", "The learned potential PET-OMat, screening and relaxations of candidate slabs, 8 runs: from 7 s (at most 128 atoms) to 14 min (at most 200 atoms, 10 faces) on 16 vCPUs, summing to 37 min.", "r²SCAN+rVV10 relaxation in a fixed cell, 6 runs (cell with vacuum): from 88 s (92 atoms, 9 k-points, 13 steps) to 3.9 min (184 atoms, 3 k-points, 22 steps) on 16 vCPUs, summing to 16 min.", "r²SCAN+rVV10 single point, 16 runs: from 11 s (46 atoms, 36 k-points) to 2.5 min (276 atoms, 6 k-points, cell with vacuum) on 16 vCPUs (Intel Xeon), summing to 12 min.", "r²SCAN+rVV10 single point with band energies, 4 runs: from 8 s (46 atoms, 18 k-points, bands at 1 k-point) to 6.5 min (276 atoms, 6 k-points, bands at 17 k-points, cell with vacuum) on 16 vCPUs (Intel Xeon), summing to 11 min.", "r²SCAN+rVV10 single point with band energies (46 atoms, 12 k-points, bands at 1 k-point): 13 s on 4 vCPUs (Intel Xeon).", "HSE06 single point with band energies (46 atoms, 12 k-points, bands at 2 k-points): 29 s on 16 vCPUs (Intel Xeon).", "HSE06 single point, 3 runs (cell with vacuum): from 44 s (92 atoms, 4 k-points) to 2.6 min (184 atoms, 2 k-points) on 16 vCPUs (Intel Xeon), summing to 4.3 min.", "Together these used 22 vCPU-hours.", "These runs were for 4 cuts of its faces together."]}}